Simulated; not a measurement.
{"formula": "Y2Ti2Fe15", "space_group": "R-3m", "property": "electric field gradients and quadrupole couplings", "method": {"name": "r²SCAN", "program": "dft", "known_error": "In our tests on 74 crystals, none a known magnet or with a U, 83 quadrupole couplings lay typically 10% from the measured ones, but small ones can be far off, and in four salts with nearly degenerate d orbitals Fe's Mössbauer splittings were mostly 1.6 to 3 times too large."}, "notes": ["The gradients are for atoms at rest. Vzz is the tensor's principal value of largest size. A coupling is the size of eQVzz/h, for the isotope's tabulated quadrupole moment Q (Stone, IAEA, INDC(NDS)-0833, 2021). A site's number counts its element's sites in the structure's order.", "At Y, Fe1, Fe2 and Fe3, a coarser mesh of k-points may change the gradient by up to a quarter, or by 0.04 × 10²¹ V/m² where it is small.", "The gradients are those of the magnetic state, whose order, uneven filling of the orbitals or slight distortion can give a site a gradient or an asymmetry that the structure's symmetry forbids. Where it makes a site's atoms differ, the largest is given. An NQR line leaves out the hyperfine field of that order, which would split it.", "The remaining notes are on the crystal's structure and ground state.", "r²SCAN puts the magnetic metals Cr, Fe and Co too low in energy beside many of their compounds, so one that has been made can seem unstable, most of all where that element is among its competing phases.", "r²SCAN can give a metal moments that are too large, or that the real one lacks, and can choose the wrong order."], "structure": {"cell": {"a": 8.616, "c": 12.552}, "sites": [["Y", "6c", 0, 0, 0.3491], ["Ti", "6c", 0, 0, 0.1027], ["Fe", "9d", 0.5, 0, 0.5], ["Fe", "18f", 0.2986, 0, 0], ["Fe", "18h", 0.1656, 0.8344, 0.4906]], "relaxed_in": "r²SCAN", "starting_structure": "a calculated one from the Alexandria database"}, "values": {"sites": {"Y": {"Vzz_1e21_V_per_m2": 4.72, "asymmetry": 0.0}, "Ti": {"Vzz_1e21_V_per_m2": 4.06, "asymmetry": 0.0, "Vzz_axis": "along c (towards a neighbouring Ti)", "isotope": "49Ti", "quadrupole_coupling_size_MHz": 24.2, "highest_NQR_line_MHz": 5.19}, "Fe1": {"Vzz_1e21_V_per_m2": 5.0, "asymmetry": 0.73}, "Fe2": {"Vzz_1e21_V_per_m2": 5.57, "asymmetry": 0.64}, "Fe3": {"Vzz_1e21_V_per_m2": -6.36, "asymmetry": 0.12}}}, "ground_state": {"method": "r²SCAN", "program": "dft", "energy_above_hull_meV_per_atom": 27, "magnetic_order": "ferrimagnetic"}, "run_times": {"this_property": ["r²SCAN single point with electric field gradients, 2 runs (19 atoms, spin-polarised): 39 s (400 k-points) and 60 s (864 k-points) on 16 vCPUs (AMD EPYC)."]}}